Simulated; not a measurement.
{"subject": "Diffusion of one S adatom on Ni(111)", "series": ["Adatoms on Ni(111), in which the adatom changes", "S adatoms on metals' close-packed faces, in which the substrate's metal changes"], "substrate": "The cell has Ni₆₄ and one adatom, in 10.05 × 10.05 Å at 60°, and is 22.0 Å high. It was cut from the fcc crystal (a = 3.554 Å in RPBE), with close-packed rows along x, and its lowest 32 atoms are held. In RPBE the slab's moments of over 0.3 μB are all parallel. The clean slab was relaxed in each semilocal method, also from one random shake, which found nothing lower by over 0.02 eV. No other reconstruction was tried, whatever the real face does.", "method": {"RPBE": "Plane-wave PAW in the DFT code, with a cutoff of 420 eV (the middle of a smooth one), 3 × 3 k-points centred on Γ, Gaussian smearing of 0.15 eV extrapolated to zero, and a dipole correction. Spin is collinear, with a free moment. Each site and saddle is converged to 0.03 eV/Å on DFT's own forces, and each saddle's DFT curvature along its path is negative or nearly zero, unless a doubt says otherwise. Forces had an SCF tolerance of 1e-6 eV an atom, which is looser than the default. Each energy had the default, and the program's search for lower electronic states. In a magnetic slab that search keeps the order of the slab's moments.", "r²SCAN+rVV10": "Converged in the same way at its own lattice constant (-2.5%), with a cutoff of 510 eV. Its points began at RPBE's, and it had no search of its own for other sites or paths.", "search": "The learned potential PET-OMat-S v1.0.0, corrected to this case's 9 RPBE points, proposed the structures. From 6 unlike places it found 2 sites and traced 2 paths between sites. Exchange with the surface's atoms isn't covered. Every energy here is DFT's, but which sites a saddle joins, and the stability of each point in other directions, rest on that corrected potential.", "left_out": "The energies have no zero-point or thermal part, and no spin–orbit coupling. The cell is neutral, and the surface has no defects but those named."}, "known_errors": ["Against 87 measured barriers on flat faces, mostly of metals, r²SCAN+rVV10's median error is 26% (0.08 eV), more often too high than too low, which misses our mark of 20%. Between cases that share an adatom or a substrate and differ by over 0.1 eV, it has the right order in 169 of 186 pairs, with a mean error of 47% of the mean difference. The measurements have errors too, and those of different laboratories sometimes differ severalfold. On the 67 that all three have, the median errors are 25% in r²SCAN+rVV10, 26% in PBEsol and 19% in RPBE.", "Against 26 measured adsorption energies of metal atoms, nearly all on metals, r²SCAN+rVV10's median error is 26% (0.53 eV; always guessing the measured median gives 15%), and it binds too strongly in 21. That misses our mark of 10%.", "A harder search from other starts, begun on another potential, was made for 24 random cases of this sort. It changed none of 31 barriers by over 0.03 eV, and 2 more had a value in only one of the searches. Rearranged structures are only met by chance, and it met one over 0.1 eV below the usual search's lowest in 1 of those cases. In one its lowest site was 1.6 eV (20%) higher.", "In 15 random cases on flat metals, two more layers with a finer k-mesh and more vacuum changed barriers by a mean of 0.01 eV (2% of their mean size) and at most 0.03 eV, and adsorption energies by a mean of 0.04 eV (1% or less of their mean size) and at most 0.14 eV. In 1 case the larger cell gave no barrier. In one more the two cells' lowest sites were unlike structures, 2.8 eV apart.", "In 11 random cases on flat metals, a wider cell changed barriers by a mean of 0.01 eV (3% of their mean size) and at most 0.07 eV, and adsorption energies by a mean of 0.04 eV (1% of their mean size) and at most 0.11 eV. In one more the two cells' lowest sites were unlike structures, 1.1 eV apart."], "meanings": "An adsorption energy is from the clean slab and the free atom, and is negative where the atom binds. A barrier for hopping is the highest saddle on the lowest route that was found from the adatom's lowest site to a copy of it, less that site's energy. A structure counts as rearranged, and not as a site, if an atom of the slab has left its place, or if the adatom lies over 2 Å below where it would touch the slab from above (by covalent radii).", "energies_eV": {"barrier for hopping, in the easiest direction": {"RPBE": 0.265, "r²SCAN+rVV10": 0.311}, "adsorption energy": {"RPBE": -4.764, "r²SCAN+rVV10": -5.492}}, "rates_per_second": {"about": "At 25, 100, 250 and 400 °C, for crossing one copy of that saddle from the site that its barrier counts from, by transition-state theory with no tunnelling or recrossing. Every method takes RPBE's prefactors, which treat the adatom alone, on a held slab, as a quantum harmonic oscillator. The prefactors haven't been checked against measurements, and an error of 0.1 eV in a barrier changes a rate 49-fold at 25 °C and 5.6-fold at 400 °C.", "hopping, in the easiest direction": {"prefactor": "5.1e12, 5.1e12, 5.1e12, 5.1e12 (from vibrations of 6.3, 6.3 and 9.9 THz at the site, and 8.0 and 9.8 THz across the saddle)", "RPBE": "1.7e8, 1.3e9, 1.4e10, 5.3e10", "r²SCAN+rVV10": "2.8e7, 3.2e8, 5.1e9, 2.4e10"}}, "routes_in_RPBE": {"barrier for hopping, in the easiest direction": "Routes of this height span the whole plane. On the corrected potential one of them has 2 moves, of 1.5 and 1.5 Å, and advances by (2.5, 0.0) Å."}, "sites_and_saddles_in_RPBE": {"lowest site": {"place": "an fcc hollow (above no atom of the second layer)", "nearest_neighbours_A": "2 Ni at 2.15, 1 Ni at 2.16", "height_over_the_clean_slab's_outermost_atom_A": 1.62, "most_displaced_atom_of_the_slab": "Ni, by 0.09 Å", "adatom's_Bader_charge_e": -0.49, "adatom's_Hirshfeld_moment_muB_along_the_top_layer's": 0.09, "change_in_the_work_function_eV": 0.12, "atoms_around_the_adatom_A": "S 0.00 0.00 0.00; Ni 1.30 -0.75 -1.54; Ni -1.31 -0.75 -1.54; Ni 0.00 1.51 -1.54; Ni 0.00 -2.94 -1.62; Ni 2.54 1.47 -1.62; Ni -2.55 1.47 -1.62; Ni 0.00 -1.44 -3.63; Ni 1.25 0.72 -3.63; Ni -1.25 0.72 -3.63; Ni 2.52 -2.91 -1.63; Ni 3.78 -0.73 -1.63; Ni -2.53 -2.91 -1.63; Ni -3.78 -0.73 -1.63; Ni 1.26 3.64 -1.63; Ni -1.26 3.64 -1.63"}, "saddle of the hop": {"energy_over_the_lowest_site_eV": 0.265, "place": "a bridge", "nearest_neighbours_A": "2 Ni at 2.11, 1 Ni at 2.53", "height_over_the_clean_slab's_outermost_atom_A": 1.58, "most_displaced_atom_of_the_slab": "Ni, by 0.17 Å", "adatom's_Bader_charge_e": -0.51, "adatom's_Hirshfeld_moment_muB_along_the_top_layer's": 0.09, "change_in_the_work_function_eV": 0.1, "adatom's_rough_share_of_the_motion_along_the_path": 0.87, "atoms_around_the_adatom_A": "S 0.00 0.00 0.00; Ni 0.68 -1.22 -1.58; Ni -0.71 1.20 -1.59; Ni 1.80 1.04 -1.44; Ni -1.84 -1.06 -1.46; Ni 0.61 0.35 -3.61; Ni 0.62 3.30 -1.60; Ni 3.17 -1.12 -1.60; Ni -3.20 1.10 -1.59; Ni -0.65 -3.32 -1.59; Ni -0.64 -1.82 -3.60; Ni -1.89 0.36 -3.60; Ni -1.91 3.30 -1.60; Ni 1.90 -3.31 -1.60"}, "other site 1": {"energy_over_the_lowest_site_eV": 0.05, "place": "an hcp hollow (above an atom of the second layer)", "nearest_neighbours_A": "3 Ni at 2.16", "height_over_the_clean_slab's_outermost_atom_A": 1.63, "most_displaced_atom_of_the_slab": "Ni, by 0.10 Å", "adatom's_Bader_charge_e": -0.49, "adatom's_Hirshfeld_moment_muB_along_the_top_layer's": 0.1, "change_in_the_work_function_eV": 0.12, "atoms_around_the_adatom_A": "S 0.00 0.00 0.00; Ni -1.30 0.75 -1.55; Ni 0.00 -1.50 -1.55; Ni 1.30 0.75 -1.55; Ni 2.54 -1.47 -1.64; Ni -2.54 -1.47 -1.64; Ni 0.00 2.94 -1.64; Ni 0.00 0.00 -3.65; Ni -1.26 -3.64 -1.64; Ni 1.26 -3.64 -1.64; Ni 3.78 0.73 -1.64; Ni -3.79 0.73 -1.64; Ni 2.52 2.91 -1.64; Ni -2.53 2.91 -1.64"}}, "clean_surface": {"work_function_eV": {"RPBE": 4.86, "r²SCAN+rVV10": 4.98}, "top_layer's_d_band_centre_from_the_Fermi_level_eV": {"RPBE": {"Ni": -1.41}}, "largest_Hirshfeld_moment_of_an_atom_muB": {"RPBE": 0.71, "r²SCAN+rVV10": 0.84}}, "free_atom": {"moment_muB": {"RPBE": 2.0, "r²SCAN+rVV10": 2.0}}, "run_times": ["r²SCAN+rVV10 relaxation of a bulk metal in the DFT code (1 atoms): 9 s on 8 vCPUs (AMD EPYC).", "r²SCAN+rVV10 relaxation of a clean slab (64 atoms): 390 s on 16 vCPUs (AMD EPYC).", "RPBE relaxation of a bulk metal in the DFT code (1 atoms): 8 s on 8 vCPUs (AMD EPYC).", "RPBE relaxation of a clean slab, 2 runs (64 atoms): 31 to 157 s each on 16 vCPUs (AMD EPYC).", "search for sites and paths on the learned potential PET-OMat-S v1.0.0 (65 atoms): 42 s on 8 vCPUs (AMD EPYC).", "RPBE single points that steer the search in the DFT code, 3 runs (65 atoms): 40 to 79 s each on 16 vCPUs (AMD EPYC).", "search for sites and paths on the learned potential PET-OMat-S v1.0.0, corrected to the DFT points so far, 6 runs (65 atoms): 41 to 103 s each on 8 vCPUs (AMD EPYC).", "RPBE points that settle a minimum, and its search for lower states, in the DFT code, 2 runs (65 atoms): 123 s each on 16 vCPUs (AMD EPYC).", "RPBE points that settle a saddle, and its search for lower states, in the DFT code (65 atoms): 174 s on 16 vCPUs (AMD EPYC).", "RPBE single point of a clean slab, with the search for lower states, in the DFT code (64 atoms): 146 s on 16 vCPUs (AMD EPYC).", "RPBE states of a free atom in the DFT code (1 atoms): 31 s on 8 vCPUs (AMD EPYC).", "RPBE single points for the adatom's vibrations in the DFT code, 2 runs (65 atoms): 201 to 204 s each on 16 vCPUs (AMD EPYC).", "r²SCAN+rVV10 single point of a clean slab, with the search for lower states, in the DFT code (64 atoms): 299 s on 16 vCPUs (AMD EPYC).", "r²SCAN+rVV10 states of a free atom in the DFT code (1 atoms): 369 s on 8 vCPUs (AMD EPYC).", "r²SCAN+rVV10 points that settle a minimum, and its search for lower states, in the DFT code, 2 runs (65 atoms): 358 to 364 s each on 16 vCPUs (AMD EPYC).", "r²SCAN+rVV10 points that settle a saddle, and its search for lower states, in the DFT code (65 atoms): 458 s on 16 vCPUs (AMD EPYC)."]}